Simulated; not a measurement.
{"formula": "Au2ZrTe3", "space_group": "C2/m", "property": "band gap under pressure", "method": {"name": "r²SCAN+rVV10, from cells of slightly less and more volume with the shape and atoms relaxed, at 0 K", "program": "dft", "known_error": "In our tests of r²SCAN on nine mostly stiff crystals without moments, the gap's dE/d ln V was on average 1.0 eV from the measured one and its dE/dP 7 meV per GPa, though a soft crystal's error per GPa can be many times that."}, "notes": ["The slopes leave out spin–orbit coupling, which can change them.", "The remaining notes are on the crystal's structure and ground state.", "Without spin–orbit coupling, a narrow gap in r²SCAN+rVV10 of a compound of Sb, Te, Hg or Tl can be too wide as well as too narrow."], "values": {"gap_slope_with_pressure_meV_per_GPa": -31.7, "gap_slope_with_log_volume_eV": 1.44, "least_direct_gap_slope_with_log_volume_eV": 1.44, "hydrostatic_bulk_modulus_GPa": 45.5}, "structure": {"cell": {"a": 20.698, "b": 4.2, "c": 7.523, "beta": 96.21}, "sites": [["Au", "4i", 0.0491, 0, 0.1515], ["Au", "4i", 0.296, 0, 0.5453], ["Zr", "4i", 0.354, 0, 0.9363], ["Te", "4i", 0.0923, 0, 0.8212], ["Te", "4i", 0.246, 0, 0.1948], ["Te", "4i", 0.4244, 0, 0.6238]], "relaxed_in": "r²SCAN+rVV10", "starting_structure": "a guess, made by putting other elements into another crystal's structure, and relaxing or resizing it with learned potentials"}, "ground_state": {"method": "r²SCAN+rVV10", "program": "dft", "energy_above_hull_meV_per_atom": 26, "band_gap_eV": 0.36, "band_gap_with_spin_orbit_eV": 0.33, "magnetic_order": "none"}, "notes_on_the_results": {"notes": ["With 1% less and more volume (steps of 0.01 in ln V), and the shape and atoms relaxed, the pressure changes by +0.47 and −0.44 GPa, which is a bulk modulus of 45.5 GPa. Each 1% of volume changes a by 0.30%, b by 0.28% and c by 0.46%, and the angles too.", "The r²SCAN+rVV10 gap changes by −14 meV when squeezed and by +15 meV when stretched, so dE/d ln V is 1.44 eV and dE/dP is −31.7 meV per GPa.", "The gap stays direct, so the least direct gap has nearly the same slope."]}, "run_times": {"this_property": ["r²SCAN+rVV10 relaxation in a fixed cell, 7 runs (12 atoms, 135 k-points): from 11 s (1 step) to 29 s (6 steps) on 16 vCPUs (AMD EPYC), summing to 2.6 min.", "r²SCAN+rVV10 single point with band energies, 3 runs (12 atoms, bands at 35 k-points): from 9 s to 11 s (both of those: 80 k-points) on 16 vCPUs (AMD EPYC), summing to 31 s.", "Together these used 49 vCPU-minutes."]}}